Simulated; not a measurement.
{"formula": "Sr3H5Br", "space_group": "Cmcm", "property": "electric field gradients and quadrupole couplings", "method": {"name": "r²SCAN", "program": "dft", "known_error": "In our tests on 74 crystals, 83 quadrupole couplings of various elements lay typically 10% from the measured ones, and within 25% four times in five, though small ones can be far off."}, "notes": ["The gradients are for atoms at rest. Vzz is the tensor's principal value of largest size. A coupling is the size of eQVzz/h, for the isotope's tabulated quadrupole moment Q (Stone, IAEA, INDC(NDS)-0833, 2021). A site's number counts its element's sites in the structure's order.", "Our tests had no ²H.", "The remaining notes are on the crystal's structure and ground state.", "The gap in r²SCAN is typically 20 to 30% too narrow, by our tests."], "caution": "Some of these results are doubtful; see the notes after them.", "values": {"sites": {"Sr1": {"Vzz_1e21_V_per_m2": 9.37, "asymmetry": 0.04, "isotope": "87Sr", "quadrupole_coupling_size_MHz": 69.1, "highest_NQR_line_MHz": 11.5}, "Sr2": {"Vzz_1e21_V_per_m2": -2.87, "asymmetry": 0.43, "isotope": "87Sr", "quadrupole_coupling_size_MHz": 21.2, "highest_NQR_line_MHz": 3.48}, "H1": {"Vzz_1e21_V_per_m2": -0.175, "asymmetry": 0.44, "isotope": "2H", "quadrupole_coupling_size_MHz": 0.012, "highest_NQR_line_MHz": 0.01}, "H2": {"Vzz_1e21_V_per_m2": 0.078, "asymmetry": 0.23, "isotope": "2H", "quadrupole_coupling_size_MHz": 0.0054, "highest_NQR_line_MHz": 0.0043}, "H3": {"Vzz_1e21_V_per_m2": 0.071, "asymmetry": 0.81, "isotope": "2H", "quadrupole_coupling_size_MHz": 0.0049, "highest_NQR_line_MHz": 0.0047}, "Br": {"Vzz_1e21_V_per_m2": -2.14, "asymmetry": 0.18, "Vzz_axis": "along a", "isotope": "79Br", "quadrupole_coupling_size_MHz": 16.0, "highest_NQR_line_MHz": 8.03}}}, "structure": {"cell": {"a": 4.023, "b": 13.23, "c": 11.702}, "sites": [["Sr", "4c", 0, 0.0885, 0.25], ["Sr", "8f", 0, 0.3761, 0.0405], ["H", "4a", 0, 0, 0], ["H", "8f", 0, 0.1926, 0.0661], ["H", "8f", 0, 0.4578, 0.6421], ["Br", "4c", 0, 0.8318, 0.25]], "relaxed_in": "r²SCAN", "starting_structure": "a calculated one from the Alexandria database"}, "ground_state": {"method": "r²SCAN", "program": "dft", "energy_above_hull_meV_per_atom": 22, "magnetic_order": "none"}, "notes_on_the_results": {"notes": ["By Löwdin's projections, Br's p orbital along the axis of Vzz holds 1.80 electrons, and the two across it 1.78 each on average. These counts move charge from anions to cations, so they compare only between sites with like neighbours, and to about 0.03 electron. In our tests an imbalance of under 0.2 electron followed the gradient poorly.", "Where the asymmetry is near 1, Vzz's sign and axis say little."]}, "run_times": {"this_property": ["r²SCAN single point with electric field gradients (18 atoms, 162 k-points): 21 s on 4 vCPUs (Intel Xeon).", "r²SCAN single point (18 atoms, 162 k-points): 32 s on 4 vCPUs (Intel Xeon).", "Together these used 3.5 vCPU-minutes."]}}